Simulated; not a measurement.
{"formula": "Zr3TiTe4", "space_group": "Pmn2_1", "property": "relaxed structure and formation energy", "method": {"name": "r²SCAN", "program": "dft", "known_error": "On compounds other than oxides and halides in our tests, it missed measured formation enthalpies by 0.06 eV per atom and volumes by 1.6% on average. Its competing phases and elements may have used any of our builds. Put on one zero, their energies agreed within 0.13 meV per atom in nine of ten, but about one magnetic run in fifty ended in another state."}, "notes": ["A learned potential took the relaxation's first steps, and DFT finished it. No distortion of lower symmetry was looked for, except any that an order of spins or orbitals brings, so the crystal may be unstable against one.", "The values with spin–orbit coupling rest on a further run, with no atom moved and the spins started along c. All the others leave it out.", "The hull is built from a list of measured and predicted phases of these elements, in the same method. Most of those were relaxed by a learned potential and then loosely by DFT, which in a few left the potential's cell as it was.", "In our tests the cohesive energies of 22 transition metals missed by 0.4 eV per atom on average, and a compound carries its elements' errors in proportion.", "The states at the Fermi level are averaged over about 0.1 eV.", "A label such as Zr1 counts that element's sites, in the structure's order.", "Our list of phases has no other structure of this formula, so none was compared.", "r²SCAN can give a metal moments that are too large, or that the real one lacks, and can choose the wrong order."], "values": {"formation_energy_eV_per_atom": -0.942, "energy_above_hull_meV_per_atom": 49, "cohesive_energy_eV_per_atom": 4.8, "band_gap_eV": 0.0, "states_at_fermi_level_per_eV_per_atom": 0.3, "unenhanced_sommerfeld_coefficient_mJ_per_K2_per_mol_of_atoms": 0.71, "density_g_per_cm3": 7.12, "volume_Å3_per_atom": 24.25, "magnetic_order": "antiferromagnetic", "kind_of_order_is_decided_in_this_method": true, "net_moment_μB_per_formula_unit": 0.0, "formation_energy_with_spin_orbit_eV_per_atom": -0.932, "band_gap_with_spin_orbit_eV": 0.0, "states_at_fermi_level_with_spin_orbit_per_eV_per_atom": 0.3, "dimensions_of_bonding": 3, "is_polar": true, "nearest_neighbours_Å": {"Ti–Te": 2.8, "Zr–Te": 2.87}, "neighbours": {"Zr1": "6 Te at 2.87 to 3.06 Å and 2 Zr at 3.21 Å [ZrTe₆ octahedron, angles 78 to 113°]", "Zr2": "6 Te at 2.87 to 3.10 Å, 4 Zr (1 at 3.21 and 3 at 3.74 Å) and 1 Ti at 3.26 Å [ZrTe₆ octahedron, angles 76 to 112°]", "Ti": "6 Te at 2.80 to 3.02 Å and 2 Zr at 3.26 Å [TiTe₆ octahedron, angles 77 to 113°]", "Te1": "5 Zr (1 at 2.87, 2 at 2.94 and 2 at 2.98 Å) and 1 Ti at 3.02 Å", "Te2": "1 Ti at 2.80 Å and 5 Zr (2 at 2.94, 2 at 2.98 and 1 at 3.06 Å)", "Te3": "4 Zr at 2.87 to 3.10 Å and 2 Ti at 2.89 and 2.98 Å"}, "lowest_mixture_of_other_formulas": [{"formula": "ZrTe", "space_group": "P-6m2", "share_of_atoms": 0.6, "formation_energy_eV_per_atom": -1.039, "structure_is_from": "the Materials Project"}, {"formula": "Ti5Te4", "space_group": "I4/m", "share_of_atoms": 0.225, "formation_energy_eV_per_atom": -0.788, "structure_is_from": "the Materials Project"}, {"formula": "Zr3Te4", "space_group": "P6_3/m", "share_of_atoms": 0.175, "formation_energy_eV_per_atom": -1.082, "structure_is_by_analogy": true}], "energy_above_that_mixture_meV_per_atom": 49}, "structure": {"cell": {"a": 7.667, "b": 6.938, "c": 7.293}, "sites": [["Zr", "2a", 0, 0.064, 0], ["Zr", "4b", 0.2441, 0.4392, 0.017], ["Ti", "2a", 0, 0.9363, 0.5001], ["Te", "2a", 0, 0.3225, 0.3079], ["Te", "2a", 0, 0.6783, 0.7956], ["Te", "4b", 0.2481, 0.8313, 0.2196]], "relaxed_in": "r²SCAN", "before_relaxation": {"source": "a calculated one from the Alexandria database", "space_group": "Pmn2_1", "cell": {"a": 7.589, "b": 6.977, "c": 7.277}, "sites": [["Zr", "2a", 0, 0.0625, 0], ["Zr", "4b", 0.2468, 0.4385, 0.0171], ["Ti", "2a", 0, 0.9317, 0.4996], ["Te", "2a", 0, 0.3168, 0.3096], ["Te", "2a", 0, 0.6824, 0.7967], ["Te", "4b", 0.2487, 0.8294, 0.2171]]}}, "notes_on_the_results": {"notes": ["Through its 6 Te, Zr1 shares faces with 2 Ti, edges with 4 Zr and 2 Ti, and corners with 12 Zr (Zr–Te–Zr 124 to 141°). Through its 6 Te, Zr2 shares faces with 2 Zr, edges with 4 Zr and 2 Ti, and corners with 8 Zr (Zr–Te–Zr 124 to 141°) and 4 Ti. Through its 6 Te, Ti shares faces with 2 Zr, edges with 6 Zr, and corners with 8 Zr and 4 Ti (Ti–Te–Ti 132°).", "The formation energy is relative to ω-Zr (lower in r²SCAN than its usual form), ω-Ti (lower in r²SCAN than its usual form) and trigonal Te."]}, "run_times": {"relaxation_and_ground_state": ["The learned potential PET-MAD, first guess at the structure, which DFT may not use (16 atoms): 15 s on 4 vCPUs (Intel Xeon).", "r²SCAN single point, 2 runs (16 atoms): 42 s (96 k-points, light settings) and 74 s (36 k-points, spin-polarised) on 4 vCPUs (Intel Xeon).", "r²SCAN single point, 16 runs (spin-polarised): from 11 s (16 atoms, 96 k-points, light settings) to 3.5 min (32 atoms, 128 k-points) on 16 vCPUs, summing to 14 min.", "r²SCAN relaxation, 3 runs (spin-polarised): from 40 s (16 atoms, 96 k-points, 6 steps) to 2.3 min (16 atoms, 96 k-points, 5 steps) on 16 vCPUs, summing to 4.6 min.", "r²SCAN single point with band energies (32 atoms, 128 k-points, bands at 120 k-points, spin-polarised): 3.4 min on 16 vCPUs (AMD EPYC).", "r²SCAN single point with density of states (32 atoms, 24 k-points, 192-point k-mesh for the density of states, spin-polarised): 6.4 min on 16 vCPUs (AMD EPYC).", "r²SCAN+SOC single point with density of states (32 atoms, 24 k-points, 192-point k-mesh for the density of states): 2.3 h on 16 vCPUs (Intel Xeon).", "Together these used 45 vCPU-hours."]}}